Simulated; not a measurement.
{"material": "amorphous SiO₂/largely crystalline HfO₂ with an oxide layer of 75% Dy and 25% Rb", "family": "dipole layers between amorphous silica and largely crystalline hafnia", "design": {"dopant": "Rb", "codopant": "Dy", "share": 75}, "added_cations_1e14_per_cm2": {"Dy": 5.44, "Rb": 1.81}, "method": "Learned potentials made this structure. NEP89 quenched the two films, and PET-MAD relaxed them, and then, with every mass set to 25 u, melted the middle of the stack at 5000 K, held it at 3200 K for 4.5 ps, cooled it to 1400 K in 9 ps and then to 100 K, and relaxed it. r²SCAN in our DFT code at 500 eV (PAW, Γ point, dipole correction) then relaxed it for up to 12 steps, towards 0.12 eV/Å. Atoms tagged 0 stayed where the potentials put them, and those tagged 2 moved as one body. The undoped stacks' and crystalline oxides' values were calculated beforehand in our DFT code, with the same PAW files. A threshold shift is the vacuum step of a blank, which is the same stack with a layer of HfO₂, less this stack's. The learned potential is poor for open 4f shells, so it melted Y in place of Dy, and only the DFT relaxation tells the two apart. There Dy is trivalent, with its 4f electrons held in the core, so their levels are left out of the gap.", "check_against_measurements": "This method missed its check: for six elements, differences between mean shifts were 0.32 V off, where 0.25 was allowed and predicting no change gives 0.44. That supports a large change's direction, and not its size. The other quantities are unchecked. Measured with Dy alone, in other stacks: about −0.25 V from a 1 nm cap, of which an unknown share reached the interface (Van Elshocht et al., Journal of Vacuum Science and Technology B 27, 209, 2009). No measured shift was compared for Rb.", "limits": "There is no silicon channel, gate metal or fixed charge, and the layer was put at the interface by hand. The potentials have no explicit long-range electrostatics. PET-MAD's energies favour large dipoles more than r²SCAN's do, so it probably exaggerates differences between layers. The slab's free faces can set its gap. The melt's height is fixed by an assumed volume for each oxide, which the added thickness mostly repeats.", "note": "This is one small glass. Its step scatters from glass to glass by 0.6 to 1.2 V, depending on the layer, so only the mean of many is a prediction. A state's shares are as our DFT code divides it among the atoms, and another division would give other shares.", "caution": "Some of these results are doubtful; see the notes after them.", "zero_of_the_shifts": "The blank only adds HfO₂ to HfO₂, which should shift nothing, yet its vacuum step lies 0.26 ± 0.05 V from that of the stack with no layer, for an unknown cause. So the zero of these shifts is unsure by about that much, and those from the blank were mostly more negative than the measured ones.", "threshold_shift_of_all_cells_V": {"mean": -0.789, "standard_error": 0.092, "cells": 127, "mean_from_the_stack_with_no_layer": -0.521}, "r2SCAN": {"vacuum_step_hafnia_less_silica_eV": 0.032, "slab_gap_eV": 3.618, "highest_filled_state_shares": {"Si": 0.0, "O": 0.94, "Hf": 0.06, "Dy": 0.0, "Rb": 0.0}, "lowest_empty_state_shares": {"Si": 0.0, "O": 0.49, "Hf": 0.49, "Dy": 0.01, "Rb": 0.0}, "threshold_shift_V": -1.193, "largest_force_left_eV_per_angstrom": 0.066, "dopants": {"Dy": {"effective_coordination_number": 5.07, "oxygen_bond_angstrom": 2.252, "share_of_its_oxygens_on_Si": 0.24, "share_of_its_oxygens_on_Hf": 0.8}, "Rb": {"effective_coordination_number": 6.84, "oxygen_bond_angstrom": 2.991, "share_of_its_oxygens_on_Si": 0.47, "share_of_its_oxygens_on_Hf": 0.6}}, "Si_O_Si_bridges": 45, "oxygens_on_one_Si": 6, "O_O_bonds": 0}, "structure_from_the_learned_potentials": {"cell_angstrom": [10.5, 10.5, 30.0], "elements": "Si Si O O Si O Si O Si Si O O O O O O Si O O Si O O Si O O O O O Si O O O O Si O O Si Si O O Si O Si Si O O Si Si O O O O O O Si O O O O O O O Si O O Si O Si Si O O Si O O O O O O Hf O Hf O O O Hf O O O O O O O Hf O O Hf O O O Hf O Hf Hf Hf Hf O Hf O Hf Hf O Hf O O O O O Hf O O Hf Hf O O Hf Hf O O O O O O O O O Hf Hf O O O Hf O Hf Hf Dy O O Dy O O O Rb O O Dy Rb O Dy Dy O Dy O", "tags": "010100001110000111011110010011111110011000011100010101100011100111101110222111122111211111221222111121221221211221212112212121111211122211211112111111111111111111", "positions_angstrom": [[4.026, 0.804, 6.384], [8.769, 4.538, 10.598], [7.85, 9.579, 5.538], [7.944, 5.864, 10.144], [6.425, 9.243, 6.296], [7.815, 1.216, 8.752], [9.622, 6.257, 6.214], [5.628, 2.714, 9.032], [4.838, 7.911, 11.242], [2.434, 2.608, 10.867], [1.633, 5.729, 12.259], [0.784, 2.546, 5.693], [5.471, 4.987, 5.745], [0.204, 5.222, 5.513], [9.85, 6.064, 7.832], [5.861, 7.63, 9.978], [6.89, 2.07, 9.838], [0.442, 0.942, 11.613], [6.724, 6.075, 7.806], [6.534, 6.24, 9.414], [10.075, 4.34, 9.683], [3.61, 3.684, 10.555], [0.554, 4.525, 12.599], [9.876, 7.841, 5.866], [8.093, 5.905, 5.704], [2.044, 10.049, 9.948], [2.8, 4.302, 5.633], [1.184, 4.244, 7.706], [6.707, 6.938, 13.247], [7.343, 10.134, 12.624], [1.6, 6.066, 9.538], [2.05, 2.078, 9.393], [6.182, 1.214, 11.015], [4.651, 3.962, 9.327], [5.493, 5.152, 9.98], [3.598, 0.368, 7.918], [8.024, 10.09, 8.662], [1.856, 6.743, 10.979], [5.288, 6.933, 12.464], [4.524, 2.376, 6.228], [1.084, 0.961, 5.997], [5.212, 10.276, 5.912], [9.383, 9.387, 6.108], [8.242, 9.153, 11.717], [9.5, 4.714, 12.059], [2.998, 1.301, 11.691], [1.238, 4.073, 6.094], [2.177, 0.593, 8.706], [4.113, 4.438, 7.885], [1.808, 9.519, 12.671], [6.049, 7.687, 5.897], [3.31, 7.439, 10.949], [2.629, 0.649, 5.516], [8.232, 9.432, 10.146], [5.848, 0.262, 12.309], [6.734, 9.429, 7.898], [9.28, 9.691, 7.713], [1.032, 0.646, 7.584], [7.821, 3.23, 10.505], [1.351, 3.327, 11.837], [0.642, 7.79, 11.194], [10.432, 10.447, 5.415], [4.257, 4.004, 6.328], [5.453, 0.958, 13.682], [7.247, 5.461, 13.492], [0.514, 8.501, 12.649], [9.65, 9.448, 12.502], [0.467, 5.274, 8.726], [1.813, 0.152, 11.472], [7.85, 7.673, 12.265], [0.17, 7.609, 13.892], [6.55, 6.152, 6.211], [5.563, 9.833, 23.773], [8.029, 8.414, 22.43], [3.014, 9.956, 23.886], [4.469, 4.992, 18.624], [1.721, 2.995, 20.133], [0.215, 1.335, 21.789], [3.206, 3.069, 18.464], [0.037, 9.984, 23.929], [9.865, 1.41, 23.576], [1.62, 4.48, 17.891], [0.324, 8.27, 21.938], [1.347, 1.788, 15.124], [9.632, 4.747, 23.443], [0.602, 9.513, 17.844], [7.137, 4.491, 18.107], [6.866, 6.367, 20.261], [3.837, 1.128, 18.631], [0.32, 4.826, 21.742], [3.125, 6.614, 23.814], [8.053, 4.562, 22.259], [5.502, 1.324, 19.645], [0.629, 3.073, 23.723], [8.498, 6.439, 23.904], [6.785, 10.018, 22.203], [6.514, 3.766, 15.47], [5.516, 8.217, 21.611], [5.487, 4.985, 21.835], [5.286, 4.899, 16.769], [5.593, 1.358, 21.967], [6.111, 8.109, 19.541], [4.268, 8.296, 23.324], [1.958, 3.069, 22.197], [9.008, 9.608, 17.642], [2.781, 8.323, 21.91], [1.67, 10.02, 22.28], [9.608, 5.974, 19.034], [4.32, 1.11, 23.577], [0.478, 1.353, 19.575], [1.703, 6.598, 20.055], [9.69, 8.089, 23.481], [0.438, 6.499, 23.785], [6.447, 10.07, 20.177], [2.859, 4.861, 21.97], [7.029, 2.77, 20.115], [5.846, 1.8, 24.585], [5.931, 4.496, 19.921], [9.926, 3.205, 19.1], [8.716, 3.019, 24.285], [6.994, 6.388, 22.387], [0.603, 4.906, 19.614], [8.104, 0.929, 22.855], [4.395, 8.407, 18.595], [4.388, 4.997, 23.478], [8.283, 4.176, 14.621], [4.286, 6.236, 15.727], [2.986, 9.324, 16.194], [6.304, 6.89, 17.471], [3.544, 3.074, 23.648], [9.154, 0.761, 18.886], [4.482, 3.045, 20.095], [9.104, 5.191, 16.148], [5.617, 6.826, 23.761], [2.798, 1.205, 22.056], [1.752, 6.524, 22.216], [8.128, 2.645, 18.353], [9.255, 7.815, 16.594], [6.076, 4.352, 24.265], [4.023, 3.351, 16.655], [1.51, 0.112, 16.316], [1.382, 1.689, 17.76], [8.303, 6.364, 17.664], [6.906, 2.867, 23.345], [10.297, 1.334, 13.659], [0.221, 4.117, 14.133], [1.557, 10.231, 20.243], [2.271, 8.534, 19.17], [6.497, 1.52, 17.824], [4.972, 9.468, 11.714], [7.716, 10.058, 16.142], [4.302, 3.934, 13.48], [10.325, 10.181, 15.243], [7.988, 8.387, 18.77], [6.795, 1.486, 15.484], [1.458, 6.695, 15.973], [8.341, 2.288, 13.904], [0.425, 3.342, 16.437], [4.93, 8.172, 16.25], [6.626, 7.838, 14.583], [8.782, 8.627, 14.695], [8.855, 2.53, 16.443]]}, "structure_after_r2SCAN": {"cell_angstrom": [10.5, 10.5, 30.0], "elements": "Si Si O O Si O Si O Si Si O O O O O O Si O O Si O O Si O O O O O Si O O O O Si O O Si Si O O Si O Si Si O O Si Si O O O O O O Si O O O O O O O Si O O Si O Si Si O O Si O O O O O O Hf O Hf O O O Hf O O O O O O O Hf O O Hf O O O Hf O Hf Hf Hf Hf O Hf O Hf Hf O Hf O O O O O Hf O O Hf Hf O O Hf Hf O O O O O O O O O Hf Hf O O O Hf O Hf Hf Dy O O Dy O O O Rb O O Dy Rb O Dy Dy O Dy O", "tags": "010100001110000111011110010011111110011000011100010101100011100111101110222111122111211111221222111121221221211221212112212121111211122211211112111111111111111111", "positions_angstrom": [[4.026, 0.804, 6.384], [8.79, 4.531, 10.617], [7.85, 9.579, 5.538], [7.972, 5.848, 10.138], [6.425, 9.243, 6.296], [7.815, 1.216, 8.752], [9.622, 6.257, 6.214], [5.628, 2.714, 9.032], [4.897, 7.91, 11.208], [2.454, 2.601, 10.837], [1.684, 5.721, 12.146], [0.784, 2.546, 5.693], [5.471, 4.987, 5.745], [0.204, 5.222, 5.513], [9.85, 6.064, 7.832], [5.912, 7.639, 9.938], [6.898, 2.075, 9.833], [0.526, 0.92, 11.548], [6.724, 6.075, 7.806], [6.562, 6.234, 9.414], [10.114, 4.354, 9.718], [3.606, 3.697, 10.532], [0.627, 4.533, 12.55], [9.876, 7.841, 5.866], [8.093, 5.905, 5.704], [2.104, 10.026, 9.919], [2.8, 4.302, 5.633], [1.184, 4.244, 7.706], [6.794, 6.941, 13.181], [7.417, 10.142, 12.584], [1.639, 6.087, 9.456], [2.058, 2.078, 9.367], [6.205, 1.211, 11.002], [4.662, 3.972, 9.328], [5.512, 5.156, 9.972], [3.598, 0.368, 7.918], [8.024, 10.09, 8.662], [1.922, 6.753, 10.895], [5.368, 6.937, 12.415], [4.524, 2.376, 6.228], [1.084, 0.961, 5.997], [5.212, 10.276, 5.912], [9.383, 9.387, 6.108], [8.316, 9.16, 11.69], [9.537, 4.687, 12.081], [3.064, 1.3, 11.645], [1.238, 4.073, 6.094], [2.177, 0.593, 8.706], [4.113, 4.438, 7.885], [1.898, 9.497, 12.621], [6.049, 7.687, 5.897], [3.375, 7.444, 10.885], [2.629, 0.649, 5.516], [8.272, 9.434, 10.12], [5.911, 0.24, 12.288], [6.734, 9.429, 7.898], [9.28, 9.691, 7.713], [1.032, 0.646, 7.584], [7.844, 3.229, 10.489], [1.367, 3.296, 11.808], [0.715, 7.81, 11.098], [10.432, 10.447, 5.415], [4.257, 4.004, 6.328], [5.516, 0.917, 13.67], [7.366, 5.49, 13.44], [0.593, 8.493, 12.564], [9.736, 9.451, 12.448], [0.467, 5.274, 8.726], [1.895, 0.136, 11.438], [7.929, 7.675, 12.189], [0.265, 7.559, 13.774], [6.55, 6.152, 6.211], [5.911, 9.854, 23.554], [8.377, 8.435, 22.211], [3.362, 9.978, 23.667], [4.76, 4.988, 18.439], [2.021, 3.005, 19.914], [0.545, 1.366, 21.559], [3.518, 3.072, 18.27], [0.384, 10.005, 23.71], [10.213, 1.431, 23.357], [1.952, 4.513, 17.682], [0.667, 8.287, 21.714], [1.577, 1.786, 14.941], [9.98, 4.768, 23.224], [0.864, 9.572, 17.707], [7.419, 4.512, 17.924], [7.2, 6.373, 20.017], [4.163, 1.133, 18.425], [0.668, 4.837, 21.52], [3.473, 6.635, 23.594], [8.401, 4.583, 22.04], [5.809, 1.337, 19.46], [0.977, 3.094, 23.503], [8.846, 6.461, 23.685], [7.133, 10.039, 21.984], [6.742, 3.742, 15.332], [5.855, 8.217, 21.399], [5.84, 5.0, 21.623], [5.56, 4.926, 16.589], [5.941, 1.379, 21.748], [6.397, 8.122, 19.347], [4.616, 8.317, 23.105], [2.306, 3.09, 21.978], [9.28, 9.64, 17.489], [3.129, 8.344, 21.691], [2.018, 10.041, 22.06], [9.933, 5.989, 18.869], [4.668, 1.131, 23.358], [0.794, 1.353, 19.373], [2.038, 6.614, 19.838], [10.038, 8.11, 23.262], [0.786, 6.52, 23.566], [6.746, 10.084, 19.967], [3.206, 4.882, 21.75], [7.358, 2.794, 19.922], [6.194, 1.821, 24.365], [6.236, 4.501, 19.722], [10.286, 3.236, 18.733], [9.064, 3.04, 24.066], [7.342, 6.409, 22.167], [0.942, 4.932, 19.405], [8.452, 0.951, 22.636], [4.671, 8.446, 18.416], [4.736, 5.018, 23.259], [8.489, 4.189, 14.486], [4.511, 6.252, 15.597], [3.177, 9.282, 16.059], [6.562, 6.925, 17.317], [3.892, 3.095, 23.428], [9.444, 0.808, 18.712], [4.79, 3.051, 19.908], [9.26, 5.243, 16.001], [5.965, 6.847, 23.541], [3.146, 1.226, 21.836], [2.1, 6.545, 21.996], [8.428, 2.673, 18.162], [9.528, 7.832, 16.479], [6.424, 4.374, 24.045], [4.307, 3.354, 16.457], [1.747, 0.11, 16.143], [1.714, 1.69, 17.56], [8.559, 6.388, 17.568], [7.253, 2.888, 23.126], [10.412, 1.321, 13.61], [0.38, 4.142, 14.092], [1.906, 10.265, 20.035], [2.551, 8.552, 18.949], [6.798, 1.552, 17.645], [5.022, 9.465, 11.685], [7.94, 10.059, 16.014], [4.084, 3.41, 13.694], [10.511, 10.172, 15.151], [8.284, 8.414, 18.628], [7.017, 1.492, 15.352], [1.68, 6.714, 15.81], [8.478, 2.288, 13.743], [0.672, 3.34, 16.338], [5.142, 8.187, 16.121], [6.75, 7.883, 14.485], [8.915, 8.591, 14.621], [9.106, 2.538, 16.218]]}, "notes_on_the_results": {"known_limit": "Where our DFT code holds a lanthanide's 4f shell in the core, it uses pslibrary's PAW files with an added f projector. That projector was set by agreement with VASP, so a repeat in VASP isn't wholly independent. "}, "run_times": ["melt and quench of 2 cells with the learned potential PET-MAD, 64 runs (162 atoms): 2,013 to 7,165 s each on 4 vCPUs (AMD EPYC, Intel Xeon).", "r²SCAN relaxation in our DFT code, 127 runs (162 atoms): 134 to 1,082 s each on 16 vCPUs (AMD EPYC, Intel Xeon).", "HSE06 single point in our DFT code, 4 runs (162 atoms): 441 to 840 s each on 16 vCPUs (AMD EPYC, Intel Xeon)."]}